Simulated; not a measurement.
{"formula": "HgInAsSe", "space_group": "R3m", "property": "band gap", "method": {"name": "HSE06, without phonons or spin–orbit coupling, but for the values that name the coupling", "program": "dft"}, "notes": ["The change that spin–orbit coupling makes to the gap is from HSE06 made self-consistent with it.", "The gap with the coupling is the one to compare with measurement.", "In our tests on 16 gaps under 4 eV, HSE06 with the coupling was 0.2 eV narrower than measured on average, and it can be 1 eV narrower in an ionic crystal."], "caution": "Some of these results are doubtful; see the notes after them.", "structure": {"cell": {"a": 4.311, "c": 21.275}, "sites": [["Hg", "3a", 0, 0, 0], ["In", "3a", 0, 0, 0.4926], ["As", "3a", 0, 0, 0.1207], ["Se", "3a", 0, 0, 0.6159]], "relaxed_in": "r²SCAN+rVV10", "starting_structure": "a calculated one, made by putting other elements into a structure from the Materials Project or the Crystallography Open Database and relaxing it with the learned potential PET-OMat"}, "values": {"band_gap_eV": 0.2, "gap_type": "direct", "valence_top_at": "Γ", "conduction_bottom_at": "Γ", "least_direct_gap_eV": 0.2, "band_gap_with_spin_orbit_eV": 0.08, "least_direct_gap_with_spin_orbit_eV": 0.08}, "ground_state": {"method": "r²SCAN+rVV10", "program": "dft", "energy_above_hull_meV_per_atom": 24, "band_gap_eV": 0.0, "band_gap_with_spin_orbit_eV": 0.0, "magnetic_order": "none"}, "notes_on_the_results": {"notes": ["In so narrow a gap the coupling may have inverted the bands, which this calculation doesn't check.", "The remaining notes are on the crystal's structure and ground state.", "The ground state's bands, in r²SCAN+rVV10, touch or overlap only slightly, and that functional can close a real gap."], "on_the_method": {"known_error": "In our tests on 27 semiconductors to which it gave under 1 eV, HSE06 missed the measured gap by 0.2 eV on average."}}, "run_times": {"this_property": ["HSE06 single point (4 atoms, 196 k-points): 23 s on 16 vCPUs (AMD EPYC).", "HSE06 single point with band energies, 2 runs (4 atoms, 196 k-points, bands at 3 k-points): 47 to 53 s each on 16 vCPUs (AMD EPYC).", "HSE06+SOC single point with band energies, 4 runs (4 atoms, 196 k-points): from 2.1 min (bands at 1 k-point) to 3.9 min (bands at 3 k-points) on 16 vCPUs (AMD EPYC), summing to 13 min.", "Together these used 3.9 vCPU-hours."]}}